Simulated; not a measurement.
{"series": "Loss of Ph from SbPhZ2 as a radical, in the gas", "what_changes": "the ligand Z, which stays", "about": "These values are gathered from the members' own records, and the series may have further members that aren't given here. A pair of members is compared in the methods that have both. The methods disagree on it if two put it in opposite orders, each by more than any stated margin, and it's otherwise too close to tell if one is within that margin. Signs are counted likewise. A percentage is null where the mean size is within the margin. Agreement between methods doesn't show that they're right.", "quantities": [{"quantity": "the reaction's enthalpy at 298 K, in kJ/mol", "methods_and_checks": ["Single points, in Gaussian bases, on PBE0-D3(BJ) structures, with shared vibrational and spin–orbit terms. CCSD(T) is in a triple-zeta basis, with MP2's correction to quadruple zeta. A member may never have been made. The check that follows covers only the members that are marked as within it. On 36 measured main-group bond enthalpies (nearly all to H, halogens or alkyls, and none of them to Ga or In), ωB97M-V is off by a mean of 10 kJ/mol (3.1%), and passes the marks that were set beforehand."], "members": [{"member": "SbH2Ph (Z = H)", "ωB97M-V": 276.1, "PBE0-D3(BJ)": 270.3, "r²SCAN-D4": 251.5, "ωB97M(2)": 285.5, "CCSD(T)": 278.5}, {"member": "SbMe2Ph (Z = Me)", "ωB97M-V": 290.9, "PBE0-D3(BJ)": 282.8, "r²SCAN-D4": 264.6, "ωB97M(2)": 300.9, "CCSD(T)": 294.1}, {"member": "SbPh3 (Z = Ph)", "ωB97M-V": 289.8, "PBE0-D3(BJ)": 280.9, "r²SCAN-D4": 259.9, "ωB97M(2)": 300.1, "CCSD(T)": 292.4}, {"member": "SbPhCl2 (Z = Cl)", "ωB97M-V": 284.0, "PBE0-D3(BJ)": 277.2, "r²SCAN-D4": 260.0, "ωB97M(2)": 294.7, "CCSD(T)": 288.5}], "agreement": {"margin": 4.0, "all methods": {"on_each_member's_sign": {"agree": 4, "disagree": 0}, "on_each_pair's_order": {"agree": 4, "disagree": 0, "too_close_to_tell": 2}}, "PBE0-D3(BJ) against ωB97M-V": {"on_each_member's_sign": {"agree": 4, "disagree": 0}, "on_each_pair's_order": {"agree": 4, "disagree": 0, "too_close_to_tell": 2}, "mean_difference": -7.4, "mean_absolute_difference_as_percent_of_the_mean_size": 2.6, "mean_absolute_difference_in_changes_between_members_as_percent_of_their_mean_size": 21.1}, "r²SCAN-D4 against ωB97M-V": {"on_each_member's_sign": {"agree": 4, "disagree": 0}, "on_each_pair's_order": {"agree": 4, "disagree": 0, "too_close_to_tell": 2}, "mean_difference": -26.2, "mean_absolute_difference_as_percent_of_the_mean_size": 9.2, "mean_absolute_difference_in_changes_between_members_as_percent_of_their_mean_size": 38.6}, "ωB97M(2) against ωB97M-V": {"on_each_member's_sign": {"agree": 4, "disagree": 0}, "on_each_pair's_order": {"agree": 5, "disagree": 0, "too_close_to_tell": 1}, "mean_difference": 10.1, "mean_absolute_difference_as_percent_of_the_mean_size": 3.5, "mean_absolute_difference_in_changes_between_members_as_percent_of_their_mean_size": 8.4}, "CCSD(T) against ωB97M-V": {"on_each_member's_sign": {"agree": 4, "disagree": 0}, "on_each_pair's_order": {"agree": 4, "disagree": 0, "too_close_to_tell": 2}, "mean_difference": 3.17, "mean_absolute_difference_as_percent_of_the_mean_size": 1.1, "mean_absolute_difference_in_changes_between_members_as_percent_of_their_mean_size": 13.7}}}, {"quantity": "the length of the bond that breaks, in Å", "methods_and_checks": ["Relaxed in PBE0-D3(BJ), in the DFT code. On 33 measured gas-phase bond lengths, PBE0-D3(BJ) is off by a mean of 0.009 Å (0.5%), and passes the marks that were set beforehand."], "members": [{"member": "SbH2Ph (Z = H)", "PBE0-D3(BJ)": 2.146}, {"member": "SbMe2Ph (Z = Me)", "PBE0-D3(BJ)": 2.15}, {"member": "SbPh3 (Z = Ph)", "PBE0-D3(BJ)": 2.147}, {"member": "SbPhCl2 (Z = Cl)", "PBE0-D3(BJ)": 2.127}]}]}